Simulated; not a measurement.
{"formula": "TeI", "space_group": "C2/m", "property": "Seebeck coefficient against doping and temperature", "of": {"carriers": "holes"}, "method": {"name": "Boltzmann equation at a constant relaxation time, on HSE06's bands with spin–orbit coupling, as our own script fitted them to its levels and r²SCAN's", "program": "The DFT code and BoltzTraP2 26.3.1", "known_error": "In our tests on 16 doped crystals with gaps under 1 eV in r²SCAN, it missed 66 measured coefficients by 20 μV/K in the median, and nine in ten by under 70."}, "notes": ["BoltzTraP2 interpolated the bands from 375 k-points that symmetry leaves distinct, and misses further points near the edges by about 1 meV.", "Each mass is that of one parabolic band with as many holes and the same conductivity or Seebeck coefficient. Those are of the holes alone, and count the undoped crystal's own among them.", "The values without an axis are for grains of all orientations side by side. In so low a symmetry the axes are the conductivity's principal ones, which are found anew at each doping and temperature.", "While one sign of carrier conducts, the coefficient depends on how the relaxation time changes with energy, and not on its length. The second set of values has scattering in proportion to the density of states, which in doped crystals missed measurements by more, nearly always falling short, and sometimes had the wrong sign.", "The highest power factor is sought among the dopings of 10¹⁷ to 10²¹ per cm³ that give the coefficient the carriers' own sign, and leave the Fermi level within 0.5 eV of the gap.", "Doping only moves the Fermi level in the static crystal's bands, which is crude at 10²¹ per cm³. Phonon drag and polarons are left out, and whether the crystal can be so doped or so heated isn't calculated.", "The remaining notes are on the crystal's structure and ground state.", "With spin–orbit coupling a gap in r²SCAN+rVV10 is usually too narrow, so it needn't be nearer the real one than the gap without."], "caution": "Some of these results are doubtful; see the notes after them.", "values": {"net_doping_per_cm3": [1e+18, 1e+19, 1e+20, 1e+21], "seebeck_coefficient_microvolt_per_K": {"300 K": [580, 383, 191, 61], "600 K": [671, 473, 278, 110], "900 K": [482, 523, 329, 146]}, "seebeck_coefficient_with_scattering_by_density_of_states_microvolt_per_K": {"300 K": [538, 341, 150, 0], "600 K": [614, 416, 220, 51], "900 K": [29, 456, 272, 92]}, "seebeck_coefficient_by_axis_microvolt_per_K": {"best conducting": {"300 K": [572, 374, 182, 45], "600 K": [653, 455, 259, 84], "900 K": [651, 500, 304, 116]}, "second": {"300 K": [586, 388, 194, 97], "600 K": [716, 518, 325, 155], "900 K": [300, 567, 377, 188]}, "third": {"300 K": [597, 400, 212, 42], "600 K": [661, 463, 266, 86], "900 K": [490, 503, 309, 120]}}, "conductivity_over_relaxation_time_1e18_per_ohm_m_s": {"300 K": [0.026, 0.26, 2.5, 17], "600 K": [0.02, 0.2, 1.9, 14], "900 K": [0.018, 0.15, 1.5, 12]}, "conductivity_over_relaxation_time_by_axis_1e18_per_ohm_m_s": {"best conducting": {"300 K": [0.046, 0.46, 4.3, 24], "600 K": [0.031, 0.31, 2.9, 19], "900 K": [0.023, 0.21, 2.0, 15]}, "second": {"300 K": [0.017, 0.17, 1.7, 16], "600 K": [0.015, 0.15, 1.5, 15], "900 K": [0.022, 0.15, 1.5, 14]}, "third": {"300 K": [0.016, 0.16, 1.6, 11], "600 K": [0.013, 0.12, 1.2, 8.1], "900 K": [0.011, 0.089, 0.86, 6.4]}}, "undoped_seebeck_coefficient_microvolt_per_K": {"600 K": -528, "900 K": -418}, "undoped_seebeck_coefficient_with_scattering_by_density_of_states_microvolt_per_K": {"600 K": -863, "900 K": -616}, "undoped_seebeck_coefficient_by_axis_microvolt_per_K": {"best conducting": {"600 K": -834, "900 K": -578}, "second": {"600 K": -384, "900 K": -362}, "third": {"600 K": 887, "900 K": 662}}, "undoped_conductivity_over_relaxation_time_1e18_per_ohm_m_s": {"600 K": 0.00027, "900 K": 0.016}, "undoped_conductivity_over_relaxation_time_by_axis_1e18_per_ohm_m_s": {"best conducting": {"600 K": 0.0005, "900 K": 0.032}, "second": {"600 K": 0.00022, "900 K": 0.012}, "third": {"600 K": 8.7e-05, "900 K": 0.0041}}, "undoped_carriers_of_each_sign_per_cm3": {"600 K": 3300000000000000.0, "900 K": 2.2e+17}, "fermi_level_below_the_valence_band_top_eV": {"300 K": [-0.12, -0.06, 0.01, 0.14], "600 K": [-0.29, -0.17, -0.05, 0.11], "900 K": [-0.49, -0.31, -0.13, 0.08]}, "conductivity_mass_in_electron_masses": {"300 K": [1.1, 1.1, 1.1, 1.7], "600 K": [1.4, 1.4, 1.5, 2.0], "900 K": [1.9, 1.9, 1.9, 2.4]}, "seebeck_mass_in_electron_masses": {"300 K": [2.0, 2.0, 1.9, 2.1], "600 K": [2.0, 2.0, 2.0, 2.0], "900 K": [2.0, 2.0, 2.0, 2.0]}, "highest_power_factor_over_relaxation_time_1e10_W_per_m_K2_s": {"300 K": 9.4, "600 K": 20, "900 K": 26}, "doping_at_that_power_factor_per_cm3": {"300 K": 1e+20, "600 K": 4e+20, "900 K": 7e+20}, "seebeck_coefficient_at_that_power_factor_microvolt_per_K": {"300 K": 162, "600 K": 165, "900 K": 177}, "gap_of_these_bands_eV": 1.11}, "structure": {"cell": {"a": 15.622, "b": 4.199, "c": 12.144, "beta": 128.93}, "sites": [["Te", "4i", 0.0813, 0, 0.3433], ["Te", "4i", 0.302, 0, 0.6833], ["I", "4i", 0.1049, 0, 0.9403], ["I", "4i", 0.3431, 0, 0.3122]], "relaxed_in": "r²SCAN+rVV10", "starting_structure": "a measured one from the Crystallography Open Database"}, "ground_state": {"method": "r²SCAN+rVV10", "program": "dft", "energy_above_hull_meV_per_atom": 0, "magnetic_order": "none"}, "notes_on_the_results": {"notes": ["The bands are r²SCAN's, corrected by a fit to HSE06's own levels at 53 k-points. Near the edges the fit misses a point that is left out of it by about 10 meV, on average.", "The bands have a gap of 1.11 eV, against a gap of 0.77 eV in r²SCAN with spin–orbit coupling.", "Within 0.3 eV of their top, the valence bands have maxima at a point near k = (0.01, 0.05, 0.31) (2 valleys), at the zone-boundary point k = (0, 0, 0.5) (one valley, 0.09 eV lower) and at a point near k = (0.4, 0, −0.17) (2 valleys, 0.29 eV lower). Here k is in the reciprocal axes of the conventional cell. Near the valence band's top the fit misses one of HSE06's own levels by 27 meV, so a valley there may be only the fit's, and the holes' masses and coefficients may be well off. Valleys with a barrier of under 15 meV between them count as one.", "The undoped crystal's own electrons and holes change the coefficient by 10 μV/K or more up to 10¹⁸ per cm³ at 900 K, and the second set's often at heavier doping and lower temperature too. Those values hang on the gap, and on giving electrons and holes the same relaxation time.", "The undoped values hang on the gap, and the coefficient above all on the assumption that electrons and holes have the same relaxation time. At 600 K they hold only for a perfect crystal, since a real one's defects can outnumber so few carriers. At 600 K the coefficient can be tens of μV/K off, since the sums count no state over 18 kT from the Fermi level. At 300 K the gap is too wide for the sums to give them.", "The remaining notes are on the crystal's structure and ground state.", "At its size, the gap in r²SCAN+rVV10 is typically 20 to 40% too narrow, by our tests, and can be under half the real one."]}, "run_times": {"this_property": ["r²SCAN single point, 2 runs (8 atoms): 9 s (36 k-points) and 14 s (120 k-points) on 4 vCPUs (Intel Xeon).", "r²SCAN single point with band energies, 3 runs (8 atoms, 81 k-points): from 13 s (bands at 15 k-points) to 37 s (bands at 133 k-points) on 4 vCPUs (Intel Xeon 6975P-C), summing to 66 s.", "r²SCAN+SOC single point with band energies, 9 runs (8 atoms, 81 k-points): from 14 s (bands at 11 k-points) to 39 s (bands at 76 k-points) on 16 vCPUs (AMD EPYC), summing to 3.9 min.", "Gaussian-process model of a hybrid's correction to the bands, 4 runs: 2 to 3 s each on 4 vCPUs (Intel Xeon), summing to 10 s.", "HSE06+SOC single point with band energies, 4 runs (8 atoms, 24 k-points, light settings): from 65 s (bands at 9 k-points) to 80 s (bands at 12 k-points) on 32 vCPUs (AMD EPYC), summing to 4.8 min.", "BoltzTraP2, band interpolation and Boltzmann transport (8 atoms, 12 bands, 375 irreducible k-points): 13 s on 4 vCPUs (Intel Xeon).", "BoltzTraP2, band interpolation and search for valleys (8 atoms, 12 bands, 375 irreducible k-points): 13 s on 4 vCPUs (Intel Xeon).", "Together these used 3.8 vCPU-hours."]}}